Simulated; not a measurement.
{"formula": "IrSb3", "space_group": "Im-3", "property": "each d shell's own U and V, and the gap and moments with them", "method": {"name": "linear response for U and V, starting from the crystal as relaxed in r²SCAN", "program": "dft", "settings": {"element": "Ir"}, "run_in": "PBEsol+U+V", "as_run": ["The DFT code calculated U and V by linear response in PBEsol, without spin and with no atom moved, and repeated that until they were self-consistent."], "by_quantity": ["band gap: PBEsol with its own U and V"], "in_general": "U, the repulsion within a d shell, and V, that with the ligands' p shells, come from their occupations' response to shifted levels, self-consistently in PBEsol, on the ground state's structure and magnetic order. A U belongs to its functional and orbitals, here the 2+ ions'. Gaps missed measured ones by 0.7 eV on average. A 3d oxide's valence top can be falsely O p, as in LiCoO₂. The DFT code calculates the states, their responses and each U and V. Our own scripts take means, gaps and orbitals' shares from its outputs, and the middle of any V that it gives only as a range.", "caveats": ["U and V are calculated, but the orbitals on which they act were chosen here partly for giving gaps nearer to some measured ones, perhaps including this crystal's."]}, "notes": ["The DFT code calculated U and V by linear response in PBEsol, without spin and with no atom moved, and repeated that until they were self-consistent."], "structure": {"cell": {"a": 9.327}, "sites": [["Ir", "8c", 0.25, 0.25, 0.25], ["Sb", "24g", 0, 0.1534, 0.3397]], "relaxed_in": "r²SCAN", "starting_structure": "a measured one from the Crystallography Open Database"}, "values": {"mean_U_by_linear_response_in_eV": 5.03, "mean_V_to_the_ligands_by_linear_response_in_eV": 0.34, "band_gap_by_PBEsol+U+V_in_eV": 0, "largest_moment_of_an_atom_by_PBEsol+U+V_in_μB": 0, "d_share_of_the_valence-band_top_by_PBEsol+U+V_in_%": null}, "notes_on_the_results": {"notes": ["U: Ir 5.03 eV. V: Ir–Sb 0.34 eV at 2.64 Å.", "Raising the d levels of one Ir atom drives electrons out of its shell at 0.420 per eV with the potential held, and at 0.141 once the other electrons have responded. U is roughly the difference of those two rates' reciprocals.", "Occupations of the natural d orbitals, out of 1: Ir, 8.08 electrons, 0.91 × 3, 0.66 × 2 of each spin.", "Band gap: U and V give none, the same U alone gives none, and plain PBEsol gives 0.11 eV. A U lowers any orbital that bonding has more than half filled, even a formally empty one, and so can narrow a gap.", "Within 0.3 eV of the Fermi level the states are 34% Ir d, 33% Sb p and 33% other orbitals. Here d is counted on the 2+ ions' orbitals, and the other orbitals are all the rest, such as s bands and the other cations' empty shells.", "The run has no spin, as the ground state has no moments, so its U can't open a Mott gap."]}, "run_times": {"this_calculation": ["PBEsol+U+V self-consistent Hubbard parameters by DFPT with ground states and bands (16 atoms, 3×3×3 k-mesh, 1×1×1 q-mesh): 1.8 min on 16 vCPUs (AMD EPYC)."]}}